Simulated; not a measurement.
{"formula": "WRh2Pt", "space_group": "I4/mmm", "property": "relaxed structure and formation energy", "method": {"name": "r²SCAN", "program": "dft", "known_error": "On alloys and other crystals with few anions or none in our tests, it missed measured formation enthalpies by 0.05 eV per atom and volumes by 1.5% on average. Its competing phases and elements may have used any of our builds. Put on one zero, their energies agreed within 0.13 meV per atom in nine of ten, but about one magnetic run in fifty ended in another state."}, "notes": ["A learned potential took the relaxation's first steps, and DFT finished it. No distortion of lower symmetry was looked for, except any that an order of spins or orbitals brings, so the crystal may be unstable against one.", "The values with spin–orbit coupling rest on a further run, with no atom moved. All the others leave it out.", "The hull is built from a list of measured and predicted phases of these elements, in the same method. Most of those were relaxed by a learned potential and then loosely by DFT, which in a few left the potential's cell as it was.", "In our tests the cohesive energies of 22 transition metals missed by 0.4 eV per atom on average, and a compound carries its elements' errors in proportion.", "The states at the Fermi level are averaged over about 0.1 eV.", "The formation energy is relative to bcc W, fcc Rh and fcc Pt.", "Our list of phases has no other structure of this formula, so none was compared."], "values": {"formation_energy_eV_per_atom": -0.246, "energy_above_hull_meV_per_atom": 44, "cohesive_energy_eV_per_atom": 6.38, "band_gap_eV": 0.0, "states_at_fermi_level_per_eV_per_atom": 0.75, "unenhanced_sommerfeld_coefficient_mJ_per_K2_per_mol_of_atoms": 1.76, "density_g_per_cm3": 16.77, "volume_Å3_per_atom": 14.48, "magnetic_order": "none", "formation_energy_with_spin_orbit_eV_per_atom": -0.24, "band_gap_with_spin_orbit_eV": 0.0, "states_at_fermi_level_with_spin_orbit_per_eV_per_atom": 0.76, "dimensions_of_bonding": 3, "is_polar": false, "nearest_neighbours_Å": {"Rh–Pt": 2.73, "W–Rh": 2.73}, "neighbours": {"W": "8 Rh at 2.73 Å and 4 Pt at 2.76 Å [cuboctahedron]", "Rh": "4 W at 2.73 Å, 4 Pt at 2.73 Å and 4 Rh at 2.76 Å [cuboctahedron]", "Pt": "8 Rh at 2.73 Å and 4 W at 2.76 Å [cuboctahedron]"}, "shortest_distances_of_other_pairs_Å": {"W–W": 3.9, "Pt–Pt": 3.9}, "lowest_mixture_of_other_formulas": [{"formula": "WRhPt2", "space_group": "Pmmn", "share_of_atoms": 0.5, "formation_energy_eV_per_atom": -0.3, "structure_is_from": "Alexandria"}, {"formula": "WRh3", "space_group": "P6_3/mmc", "share_of_atoms": 0.5, "formation_energy_eV_per_atom": -0.28, "structure_is_from": "the Materials Project"}], "energy_above_that_mixture_meV_per_atom": 44}, "structure": {"cell": {"a": 3.897, "c": 7.628}, "sites": [["W", "2a", 0, 0, 0], ["Rh", "4d", 0, 0.5, 0.25], ["Pt", "2b", 0, 0, 0.5]], "relaxed_in": "r²SCAN", "before_relaxation": {"source": "a calculated one from the Alexandria database", "space_group": "I4/mmm", "cell": {"a": 3.926, "c": 7.713}, "sites": [["W", "2a", 0, 0, 0], ["Rh", "4d", 0, 0.5, 0.25], ["Pt", "2b", 0, 0, 0.5]]}}, "notes_on_the_results": {"notes": ["No lower state came from starting with parallel or opposed spins."]}, "run_times": {"relaxation_and_ground_state": ["The learned potential PET-MAD, first guess at the structure, which DFT may not use (4 atoms): 12 s on 4 vCPUs (AMD EPYC).", "r²SCAN single point, 10 runs: from 6 s (4 atoms, 600 k-points, light settings) to 20 s (8 atoms, 300 k-points, spin-polarised, light settings) on 4 vCPUs (Intel Xeon), summing to 1.9 min.", "r²SCAN relaxation (4 atoms, 800 k-points, 5 steps): 12 s on 4 vCPUs (Intel Xeon).", "r²SCAN relaxation (4 atoms, 3,456 k-points, 4 steps): 16 s on 16 vCPUs (Intel Xeon).", "r²SCAN single point with band energies (4 atoms, 800 k-points, bands at 301 k-points): 13 s on 4 vCPUs (Intel Xeon).", "r²SCAN single point with density of states (4 atoms, 15×15×15 k-mesh): 20 s on 4 vCPUs (Intel Xeon).", "r²SCAN+SOC single point with density of states (4 atoms, 15×15×15 k-mesh): 48 s on 16 vCPUs (Intel Xeon).", "Together these used 29 vCPU-minutes."]}}